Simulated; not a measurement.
{"formula": "La4Pd3Cu", "space_group": "Pmm2", "property": "plasma frequency and Fermi velocity", "method": {"name": "r²SCAN", "program": "The DFT code and BoltzTraP2 26.3.1", "known_error": "In our tests on 28 metals, its plasma frequencies missed the measured ones by 13% in the median and were mostly too high, most of all in the magnets Fe and FeSn, at 1.7 and 2.6 times the measured."}, "notes": ["BoltzTraP2 interpolated the bands from 1195 irreducible k-points. The sums over the Fermi surface are at 300 K, without spin–orbit coupling. The plasma frequency is Drude's, unscreened. All electrons are taken to have one mean free path λ, which isn't calculated. Correlations that make electrons heavier are left out."], "values": {"plasma_frequency_eV": 4.15, "rms_fermi_velocity_1e5_m_per_s": 4.49, "resistivity_times_mean_free_path_1e-16_ohm_m2": 13.3, "lowest_plasma_frequency_eV": 3.48, "highest_plasma_frequency_eV": 4.85, "resistivity_times_mean_free_path_along_best_axis_1e-16_ohm_m2": 9.62, "resistivity_times_mean_free_path_along_worst_axis_1e-16_ohm_m2": 19.3}, "structure": {"cell": {"a": 3.972, "b": 4.632, "c": 11.125}, "sites": [["La", "1a", 0, 0, 0], ["La", "1b", 0, 0.5, 0.2701], ["La", "1c", 0.5, 0, 0.4998], ["La", "1d", 0.5, 0.5, 0.768], ["Pd", "1a", 0, 0, 0.7223], ["Pd", "1b", 0, 0.5, 0.5458], ["Pd", "1c", 0.5, 0, 0.2116], ["Cu", "1d", 0.5, 0.5, 0.0586]], "relaxed_in": "r²SCAN", "starting_structure": "a calculated one from the Alexandria database"}, "ground_state": {"method": "r²SCAN", "program": "dft", "energy_above_hull_meV_per_atom": 9, "magnetic_order": "none"}, "notes_on_the_results": {"notes": ["The plasma frequency is 4.85 eV along b, 4.02 along a and 3.48 along c, with a root mean square of 4.15. On their own k-mesh, these sums have 0.84 states per eV and atom at the Fermi level.", "The resistivity times λ is 9.62 × 10⁻¹⁶ Ω m² along b, 14.3 along a and 19.3 along c, with a harmonic mean of 13.3."]}, "run_times": {"this_property": ["r²SCAN single point with band energies (8 atoms, 210 k-points, bands at 72 k-points): 42 s on 4 vCPUs (AMD EPYC).", "r²SCAN single point with band energies, 6 runs (8 atoms, 210 k-points): from 17 s (bands at 180 k-points) to 64 s (bands at 1,195 k-points) on 16 vCPUs (AMD EPYC), summing to 3.5 min.", "BoltzTraP2, band interpolation and Boltzmann transport, 4 runs (8 atoms): from 4 s (7 bands, 180 irreducible k-points) to 9 s (8 bands, 1,195 irreducible k-points) on 4 vCPUs (AMD EPYC), summing to 23 s.", "Together these used 60 vCPU-minutes."]}}